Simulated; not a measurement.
{"material": "amorphous SiO₂/largely crystalline HfO₂ with an oxide layer of 50% Dy and 50% Ga", "family": "dipole layers between amorphous silica and largely crystalline hafnia", "design": {"dopant": "Ga", "codopant": "Dy", "share": 50}, "added_cations_1e14_per_cm2": {"Dy": 3.63, "Ga": 3.63}, "method": "Learned potentials made this structure. NEP89 quenched the two films, and PET-MAD relaxed them, and then, with every mass set to 25 u, melted the middle of the stack at 5000 K, held it at 3200 K for 4.5 ps, cooled it to 1400 K in 9 ps and then to 100 K, and relaxed it. r²SCAN in our DFT code at 500 eV (PAW, Γ point, dipole correction) then relaxed it for up to 12 steps, towards 0.12 eV/Å. Atoms tagged 0 stayed where the potentials put them, and those tagged 2 moved as one body. The undoped stacks' and crystalline oxides' values were calculated beforehand in our DFT code, with the same PAW files. A threshold shift is the vacuum step of a blank, which is the same stack with a layer of HfO₂, less this stack's. The learned potential is poor for open 4f shells, so it melted Y in place of Dy, and only the DFT relaxation tells the two apart. There Dy is trivalent, with its 4f electrons held in the core, so their levels are left out of the gap.", "check_against_measurements": "This method missed its check: for six elements, differences between mean shifts were 0.32 V off, where 0.25 was allowed and predicting no change gives 0.44. That supports a large change's direction, and not its size. The other quantities are unchecked. Measured with Dy alone, in other stacks: about −0.25 V from a 1 nm cap, of which an unknown share reached the interface (Van Elshocht et al., Journal of Vacuum Science and Technology B 27, 209, 2009). No measured shift was compared for Ga.", "limits": "There is no silicon channel, gate metal or fixed charge, and the layer was put at the interface by hand. The potentials have no explicit long-range electrostatics. PET-MAD's energies favour large dipoles more than r²SCAN's do, so it probably exaggerates differences between layers. The slab's free faces can set its gap. The melt's height is fixed by an assumed volume for each oxide, which the added thickness mostly repeats.", "note": "This is one small glass. Its step scatters from glass to glass by 0.6 to 1.2 V, depending on the layer, so only the mean of many is a prediction. A state's shares are as our DFT code divides it among the atoms, and another division would give other shares.", "caution": "Some of these results are doubtful; see the notes after them.", "zero_of_the_shifts": "The blank only adds HfO₂ to HfO₂, which should shift nothing, yet its vacuum step lies 0.26 ± 0.05 V from that of the stack with no layer, for an unknown cause. So the zero of these shifts is unsure by about that much, and those from the blank were mostly more negative than the measured ones. This layer's mean shift is negative from the blank and positive from the stack with no layer, so the calculation doesn't show which way it moves a threshold.", "threshold_shift_of_all_cells_V": {"mean": -0.204, "standard_error": 0.069, "cells": 127, "mean_from_the_stack_with_no_layer": 0.061}, "r2SCAN": {"vacuum_step_hafnia_less_silica_eV": -1.638, "slab_gap_eV": 4.304, "highest_filled_state_shares": {"O": 0.95, "Si": 0.0, "Hf": 0.04, "Dy": 0.0, "Ga": 0.0}, "lowest_empty_state_shares": {"O": 0.4, "Si": 0.0, "Hf": 0.6, "Dy": 0.0, "Ga": 0.0}, "threshold_shift_V": 0.842, "largest_force_left_eV_per_angstrom": 0.075, "dopants": {"Dy": {"effective_coordination_number": 5.33, "oxygen_bond_angstrom": 2.279, "share_of_its_oxygens_on_Si": 0.3, "share_of_its_oxygens_on_Hf": 0.65}, "Ga": {"effective_coordination_number": 4.02, "oxygen_bond_angstrom": 1.855, "share_of_its_oxygens_on_Si": 0.46, "share_of_its_oxygens_on_Hf": 0.31}}, "Si_O_Si_bridges": 42, "oxygens_on_one_Si": 12, "O_O_bonds": 0}, "structure_from_the_learned_potentials": {"cell_angstrom": [10.5, 10.5, 29.0], "elements": "O Si O O Si O O O Si O O O Si Si O O Si O O Si Si Si O O O O O O O Si Si O O Si O Si Si O Si O O O O O O O Si O O Si O Si O Si O Si O O O Si O O O Si O O Si Si O O O O O O Hf O O Hf O Hf O Hf O O Hf O O O O O O Hf O O Hf Hf O O Hf O Hf O O O O O O Hf Hf Hf O Hf O Hf Hf O Hf O O O O Hf O O O Hf Hf O O Hf O O O Hf O O Hf O O O Hf O O O Dy Ga O O O O Ga O Dy O Ga Ga O O O O O Dy O Dy", "tags": "11101001111001111000000001101101110011010000100011111010011010010000101122212222121121212211212111112211211111222112112211221221122212111222122111111111111111111111", "positions_angstrom": [[0.294, 8.305, 12.453], [9.598, 9.421, 12.343], [5.929, 6.094, 9.238], [5.727, 4.44, 7.422], [1.72, 8.269, 11.661], [9.86, 3.636, 6.022], [4.069, 10.345, 7.76], [7.343, 7.802, 10.394], [1.999, 0.821, 10.936], [6.917, 3.849, 9.808], [5.788, 7.51, 12.498], [3.89, 1.062, 5.418], [5.192, 7.603, 6.206], [5.946, 0.928, 11.067], [1.523, 7.628, 10.184], [3.216, 5.827, 9.286], [1.614, 6.161, 9.449], [2.062, 2.992, 5.771], [9.553, 6.292, 6.18], [6.739, 4.906, 8.579], [4.602, 10.347, 6.215], [10.162, 10.208, 6.648], [0.714, 2.523, 7.958], [4.682, 3.587, 5.334], [3.867, 2.398, 7.677], [8.514, 9.042, 13.505], [2.304, 1.883, 12.142], [0.279, 1.008, 5.85], [8.981, 2.356, 9.344], [8.438, 8.614, 9.522], [3.622, 2.554, 6.057], [2.162, 9.824, 11.46], [4.891, 1.595, 12.092], [5.942, 8.253, 11.099], [6.201, 0.14, 6.383], [4.479, 6.776, 9.05], [10.482, 5.792, 14.921], [0.591, 1.318, 10.357], [4.22, 1.172, 8.702], [3.074, 1.101, 9.8], [7.399, 4.626, 5.446], [4.439, 8.884, 5.508], [8.222, 4.952, 7.893], [5.248, 6.187, 5.411], [5.598, 1.259, 9.509], [1.017, 6.368, 7.887], [5.783, 4.693, 5.829], [9.318, 7.638, 8.516], [1.053, 5.051, 10.468], [8.459, 4.102, 13.234], [2.771, 7.439, 12.562], [3.686, 2.233, 12.938], [10.16, 0.39, 12.714], [8.778, 4.847, 6.346], [6.008, 9.86, 11.351], [7.301, 9.563, 6.886], [8.658, 9.953, 6.107], [8.533, 2.714, 14.096], [0.01, 4.698, 16.147], [10.303, 7.266, 7.271], [7.358, 1.665, 11.304], [10.142, 0.188, 8.202], [4.367, 7.405, 7.576], [8.023, 2.912, 10.51], [7.586, 9.566, 8.488], [0.325, 8.695, 6.618], [10.347, 1.604, 8.969], [0.586, 2.57, 6.343], [8.818, 3.741, 11.678], [6.732, 8.081, 6.483], [9.21, 9.42, 10.727], [4.638, 7.976, 10.152], [8.678, 9.396, 21.652], [5.179, 6.673, 21.851], [1.68, 8.147, 23.237], [1.653, 1.032, 17.856], [3.421, 1.751, 23.66], [10.426, 0.311, 22.13], [5.172, 4.144, 21.654], [10.426, 5.56, 22.138], [8.769, 6.353, 18.03], [5.181, 8.146, 23.241], [1.376, 3.639, 18.435], [9.766, 7.158, 15.313], [6.927, 0.309, 22.138], [1.468, 8.95, 18.002], [6.925, 1.749, 23.666], [3.36, 0.665, 19.988], [10.429, 9.442, 23.604], [1.677, 6.672, 21.849], [10.064, 1.228, 15.822], [6.935, 9.983, 18.134], [1.676, 1.423, 21.845], [6.882, 6.061, 20.096], [8.673, 2.896, 23.242], [1.587, 7.603, 19.594], [3.53, 5.88, 20.052], [8.493, 0.947, 18.14], [8.571, 7.275, 19.713], [5.376, 8.585, 17.669], [1.673, 2.895, 23.238], [6.932, 9.442, 23.614], [3.655, 3.876, 13.008], [3.649, 3.135, 19.341], [3.428, 7.003, 23.66], [6.691, 7.343, 15.348], [10.473, 0.99, 19.944], [5.227, 1.91, 19.681], [10.36, 10.105, 18.283], [4.566, 3.78, 15.079], [10.425, 1.748, 23.662], [3.427, 5.56, 22.136], [8.678, 6.673, 21.85], [1.84, 2.013, 19.611], [8.432, 2.228, 19.732], [8.676, 1.426, 21.848], [10.264, 5.099, 18.176], [1.646, 6.211, 18.123], [3.431, 9.445, 23.612], [10.43, 7.0, 23.665], [8.873, 9.026, 17.414], [8.288, 8.579, 15.43], [5.184, 9.394, 21.656], [5.177, 1.422, 21.852], [3.195, 3.954, 16.459], [8.68, 8.146, 23.238], [6.926, 5.558, 22.139], [10.421, 6.004, 20.063], [0.914, 2.902, 14.067], [3.426, 0.309, 22.135], [6.916, 4.191, 23.615], [1.683, 9.394, 21.651], [10.238, 8.613, 19.698], [5.173, 2.897, 23.24], [5.306, 0.778, 18.028], [9.272, 3.426, 18.443], [5.241, 7.203, 19.483], [8.667, 4.146, 21.657], [6.93, 6.999, 23.666], [1.673, 4.144, 21.655], [3.171, 4.853, 18.339], [10.418, 4.191, 23.611], [3.422, 4.194, 23.612], [3.487, 8.352, 19.536], [3.464, 9.837, 17.917], [6.199, 6.39, 13.784], [6.724, 3.121, 19.449], [7.195, 10.278, 16.019], [4.589, 5.902, 14.689], [3.491, 8.106, 15.706], [10.109, 1.62, 13.992], [9.742, 5.081, 13.604], [7.843, 1.896, 16.143], [6.981, 8.488, 19.5], [2.985, 7.044, 14.318], [5.03, 7.283, 16.325], [7.048, 4.828, 13.476], [1.524, 5.852, 14.342], [3.819, 1.922, 14.521], [4.794, 6.076, 17.772], [6.928, 0.608, 20.062], [1.271, 2.698, 16.237], [6.177, 3.236, 15.916], [1.453, 4.364, 12.491]]}, "structure_after_r2SCAN": {"cell_angstrom": [10.5, 10.5, 29.0], "elements": "O Si O O Si O O O Si O O O Si Si O O Si O O Si Si Si O O O O O O O Si Si O O Si O Si Si O Si O O O O O O O Si O O Si O Si O Si O Si O O O Si O O O Si O O Si Si O O O O O O Hf O O Hf O Hf O Hf O O Hf O O O O O O Hf O O Hf Hf O O Hf O Hf O O O O O O Hf Hf Hf O Hf O Hf Hf O Hf O O O O Hf O O O Hf Hf O O Hf O O O Hf O O Hf O O O Hf O O O Dy Ga O O O O Ga O Dy O Ga Ga O O O O O Dy O Dy", "tags": "11101001111001111000000001101101110011010000100011111010011010010000101122212222121121212211212111112211211111222112112211221221122212111222122111111111111111111111", "positions_angstrom": [[0.26, 8.33, 12.391], [9.577, 9.461, 12.265], [5.932, 6.097, 9.24], [5.727, 4.44, 7.422], [1.671, 8.293, 11.574], [9.86, 3.636, 6.022], [4.069, 10.345, 7.76], [7.34, 7.828, 10.409], [1.996, 0.835, 10.926], [6.892, 3.839, 9.794], [5.678, 7.597, 12.462], [3.89, 1.062, 5.418], [5.192, 7.603, 6.206], [5.966, 0.974, 11.03], [1.487, 7.693, 10.088], [3.209, 5.845, 9.31], [1.607, 6.195, 9.426], [2.062, 2.992, 5.771], [9.553, 6.292, 6.18], [6.739, 4.906, 8.579], [4.602, 10.347, 6.215], [10.162, 10.208, 6.648], [0.714, 2.523, 7.958], [4.682, 3.587, 5.334], [3.867, 2.398, 7.677], [8.424, 9.104, 13.351], [2.312, 1.901, 12.113], [0.279, 1.008, 5.85], [8.967, 2.351, 9.288], [8.434, 8.613, 9.505], [3.622, 2.554, 6.057], [2.154, 9.838, 11.457], [4.92, 1.676, 12.037], [5.922, 8.31, 11.062], [6.201, 0.14, 6.383], [4.479, 6.776, 9.05], [10.387, 5.941, 14.779], [0.588, 1.335, 10.355], [4.22, 1.172, 8.702], [3.076, 1.096, 9.794], [7.399, 4.626, 5.446], [4.439, 8.884, 5.508], [8.222, 4.952, 7.893], [5.248, 6.187, 5.411], [5.615, 1.285, 9.472], [1.017, 6.368, 7.887], [5.783, 4.693, 5.829], [9.318, 7.638, 8.516], [1.012, 5.109, 10.44], [8.453, 4.215, 13.086], [2.697, 7.371, 12.415], [3.695, 2.284, 12.865], [10.168, 0.406, 12.665], [8.778, 4.847, 6.346], [6.0, 9.911, 11.317], [7.301, 9.563, 6.886], [8.658, 9.953, 6.107], [8.5, 2.833, 13.962], [-0.167, 4.816, 15.97], [10.303, 7.266, 7.271], [7.391, 1.682, 11.282], [10.142, 0.188, 8.202], [4.367, 7.405, 7.576], [8.031, 2.921, 10.456], [7.586, 9.566, 8.488], [0.325, 8.695, 6.618], [10.347, 1.604, 8.969], [0.586, 2.57, 6.343], [8.851, 3.793, 11.562], [6.732, 8.081, 6.483], [9.221, 9.462, 10.657], [4.639, 8.018, 10.1], [8.456, 9.485, 21.402], [4.956, 6.762, 21.602], [1.457, 8.236, 22.987], [1.49, 1.169, 17.638], [3.198, 1.841, 23.411], [10.203, 0.4, 21.881], [4.949, 4.233, 21.405], [10.203, 5.649, 21.888], [8.548, 6.482, 17.799], [4.958, 8.236, 22.992], [1.156, 3.78, 18.282], [9.679, 7.308, 15.167], [6.704, 0.398, 21.888], [1.245, 9.08, 17.721], [6.702, 1.838, 23.416], [3.163, 0.773, 19.762], [10.206, 9.532, 23.354], [1.454, 6.762, 21.6], [9.93, 1.277, 15.698], [6.724, 10.109, 17.911], [1.453, 1.512, 21.595], [6.672, 6.19, 19.856], [8.45, 2.985, 22.992], [1.364, 7.764, 19.323], [3.314, 6.014, 19.832], [8.274, 1.076, 17.916], [8.369, 7.421, 19.476], [5.211, 8.691, 17.457], [1.451, 2.984, 22.989], [6.709, 9.532, 23.365], [3.642, 3.933, 12.924], [3.439, 3.248, 19.123], [3.206, 7.092, 23.411], [6.597, 7.409, 15.23], [10.27, 1.101, 19.702], [4.996, 1.997, 19.433], [10.164, 10.276, 18.017], [4.436, 3.872, 14.989], [10.203, 1.837, 23.412], [3.204, 5.649, 21.886], [8.455, 6.762, 21.6], [1.651, 2.124, 19.404], [8.203, 2.359, 19.502], [8.453, 1.515, 21.599], [10.033, 5.225, 17.972], [1.424, 6.34, 17.89], [3.208, 9.534, 23.363], [10.207, 7.09, 23.416], [8.662, 9.139, 17.24], [8.141, 8.681, 15.271], [4.961, 9.483, 21.406], [4.954, 1.511, 21.602], [3.016, 4.025, 16.316], [8.457, 8.236, 22.989], [6.703, 5.648, 21.89], [10.191, 6.137, 19.83], [0.832, 2.991, 13.939], [3.203, 0.398, 21.885], [6.694, 4.28, 23.366], [1.46, 9.483, 21.402], [10.039, 8.773, 19.456], [4.95, 2.986, 22.991], [5.079, 0.88, 17.774], [9.075, 3.53, 18.212], [5.039, 7.333, 19.277], [8.445, 4.235, 21.408], [6.708, 7.088, 23.417], [1.451, 4.233, 21.406], [2.943, 4.982, 18.147], [10.196, 4.28, 23.362], [3.199, 4.283, 23.363], [3.267, 8.484, 19.243], [3.266, 9.909, 17.577], [6.136, 6.429, 13.677], [6.5, 3.216, 19.195], [7.031, 10.388, 15.791], [4.492, 5.993, 14.581], [3.384, 8.25, 15.543], [10.046, 1.692, 13.869], [9.71, 5.223, 13.442], [7.696, 1.992, 15.925], [6.775, 8.624, 19.299], [2.904, 7.144, 14.191], [4.915, 7.365, 16.149], [7.037, 4.935, 13.278], [1.457, 5.961, 14.288], [3.814, 1.978, 14.444], [4.591, 6.182, 17.582], [6.701, 0.718, 19.821], [1.07, 2.845, 16.121], [6.093, 3.411, 15.757], [1.453, 4.489, 12.442]]}, "notes_on_the_results": {"known_limit": "Where our DFT code holds a lanthanide's 4f shell in the core, it uses pslibrary's PAW files with an added f projector. That projector was set by agreement with VASP, so a repeat in VASP isn't wholly independent. "}, "run_times": ["melt and quench of 2 cells with the learned potential PET-MAD, 64 runs (164 atoms): 2,379 to 7,115 s each on 4 vCPUs (AMD EPYC, Intel Xeon).", "r²SCAN relaxation in our DFT code, 128 runs (164 atoms): 133 to 1,207 s each on 16 vCPUs (AMD EPYC, Intel Xeon).", "HSE06 single point in our DFT code, 4 runs (164 atoms): 446 to 975 s each on 16 vCPUs (AMD EPYC, Intel Xeon)."]}